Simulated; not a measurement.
{"formula": "CeCoIn5", "space_group": "P4/mmm", "property": "the elastic constants, and the bulk, shear and Young's moduli", "method": {"name": "small strains, starting from the crystal as relaxed in PBE+D3", "program": "our DFT code", "run_in": "PBE+D3", "as_run": ["Our DFT code strained the relaxed crystal, in PBE+D3."], "in_general": "The cell is strained slightly along each independent direction, its atoms are relaxed, and the elastic constants are read from the stresses, in the ground state's own method and magnetic order. The moduli are Hill's means for a dense polycrystal at 0 K. They say how a perfect crystal gives at first, and nothing of when it yields or breaks. Our DFT code, VASP or ABINIT gives the forces and stresses, and our own scripts fit the constants to them. Outside our DFT code they also relax the atoms, and they correct VASP's stress for its cutoff."}, "notes": ["Our DFT code strained the relaxed crystal, in PBE+D3."], "structure": {"cell": {"a": 4.579, "c": 7.463}, "sites": [["Ce", "1a", 0, 0, 0], ["Co", "1b", 0, 0, 0.5], ["In", "1c", 0.5, 0.5, 0], ["In", "4i", 0, 0.5, 0.3077]], "relaxed_in": "PBE+D3", "starting_structure": "a measured one from the Crystallography Open Database"}, "values": {"bulk_modulus_in_GPa": 74, "shear_modulus_in_GPa": 45, "Young's_modulus_in_GPa": 112}, "notes_on_the_results": {"notes": ["Elastic constants in GPa (atoms relaxed under strains of about 2%, x along a and y in the plane of a and b): C₁₁ = 136, C₁₂ = 39.6, C₁₃ = 45.7, C₃₃ = 136, C₄₄ = 41.8, C₆₆ = 50.1.", "A polycrystal, by Hill's mean: bulk modulus 74.3 GPa, shear modulus 45.0 GPa, Young's modulus 112 GPa, Poisson's ratio 0.25."]}, "run_times": {"this_calculation": ["Our DFT code, PBE+D3 relaxation in a fixed cell for the elastic constants, 6 runs (7 atoms, 2,025 k-points, spin-polarised): from 1.8 min (3 steps) to 6.2 min (4 steps) on 16 vCPUs, summing to 20 min."]}}